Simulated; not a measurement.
{"formula": "Mg5Pt2", "space_group": "Ibam", "property": "optical response and colour of a metal", "method": {"name": "r²SCAN", "program": "dft", "known_error": "In our tests on 21 metals, its reflectance near 633 nm missed the measured one by 4 percentage points in the median, but by 19 to 28 in copper, TiN and AuAl₂, and in an earlier test by 38 in VN."}, "notes": ["The spectrum is that of independent particles, without local fields or spin–orbit coupling. The free electrons' damping isn't calculated, but taken as 0.1 eV. The transitions between bands are smeared by 0.1 eV, and their lifetimes, which would smooth peaks and dips, are left out.", "A reflectance is a flat surface's at normal incidence, and the colour is that of its mirror reflection in daylight. They and ε are means over polarisations. The film is free-standing and has that mean ε, and the sunlight is AM1.5G. The sphere is far smaller than the wavelength, and a value for a range is a mean over photon energy.", "The lowest plasmon is taken as the first energy at which ε₁ rises through zero with an ε₂ under 2, or under 5 if that zero is sharp. The strongest peak of energy loss can lie far higher. Over 8 eV ε₁ often grazes zero, so the plasmon can be many eV wide, and another zero could have counted. Its energy hasn't been tested against measurement."], "caution": "The crystal's structure or ground state is in some doubt; see the notes after the results.", "values": {"unscreened_plasma_energy_of_free_electrons_eV": 6.02, "least_unscreened_plasma_energy_over_polarisations_eV": 5.42, "polarisation_of_plasmon_and_onset": "along a", "lowest_plasmon_eV": 11.72, "interband_onset_eV": null, "reflectance_percent": {"450 nm": 61, "550 nm": 69, "633 nm": 75, "650 nm": 76}, "permittivity_at_633_nm": {"ε1": -15, "ε2": 12}, "interband_ε2": {"0.5 eV": 76, "0.75 eV": 35, "1 eV": 27, "1.25 eV": 20, "1.5 eV": 22, "2 eV": 11, "3 eV": 7.3, "5 eV": 3.3}, "plasmonic_quality_−ε1/ε2_at_633_nm": 1.2, "colour_CIELAB": {"L*": 87, "a*": 2, "b*": 7, "C*": 7}, "sunlight_absorbed_by_an_opaque_piece_percent": 26, "daylight_through_a_10_nm_film_percent": 34, "width_of_hyperbolic_range_eV": 0.0, "absorption_of_a_small_sphere_in_water_um2_per_um3": {"400 to 700 nm": 22, "700 to 1350 nm": 3.5}, "mean_interband_ε2_from_800_to_2500_nm": 31}, "structure": {"cell": {"a": 6.728, "b": 13.094, "c": 5.771}, "sites": [["Mg", "4a", 0, 0, 0.25], ["Mg", "8g", 0, 0.2336, 0.25], ["Mg", "8j", 0.1528, 0.4179, 0], ["Pt", "8j", 0.2377, 0.623, 0]], "relaxed_in": "r²SCAN", "starting_structure": "a calculated one from the Alexandria database"}, "ground_state": {"method": "r²SCAN", "program": "dft", "energy_above_hull_meV_per_atom": 11, "magnetic_order": "none"}, "notes_on_the_results": {"notes": ["The free electrons' plasma energy is 6.02 eV (6.8 along a, 5.4 along b and 5.8 along c). The plasmon is given for light polarised along a, where the crystal conducts best. With the transitions between bands, the lowest plasmon lies at 11.72 eV, where that polarisation's ε₁ rises through zero and ε₂, with the free electrons' part, is 1.3.", "For light polarised along a, the ε₂ of the transitions between bands is already over 1 at 0.3 eV, the lowest energy that is looked at, so no onset is given. A clear window, in which it stays under 1 just above the plasmon, is looked for only where the plasmon lies under 5 eV.", "The absorption of a small sphere of it in water has no strong, clear peak between 0.5 and 5 eV, but rises to 152 μm² per μm³ by 5 eV. The sphere's plasmon needs ε₁ near −3.5 and a small ε₂.", "The remaining notes are on the crystal's structure and ground state.", "Another structure of this formula, one built by analogy with a form of Mg₅Pd₂, in space group P6_3/mmc, lies 7 meV per atom below the crystal."]}, "run_times": {"this_property": ["r²SCAN single point with independent-particle optics (14 atoms, 240 k-points, 120-point k-mesh for the optics, 183 bands, k·p interpolation between the k-points): 2.5 min on 4 vCPUs (Intel Xeon)."]}}